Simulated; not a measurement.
{"formula": "Sr2Au15In2", "space_group": "R-3m", "property": "optical response and colour of a metal", "method": {"name": "r²SCAN", "program": "dft", "known_error": "In our tests on 21 metals, its reflectance near 633 nm missed the measured one by 4 percentage points in the median, but by 19 to 28 in copper, TiN and AuAl₂, and in an earlier test by 38 in VN."}, "notes": ["The spectrum is that of independent particles, without local fields or spin–orbit coupling. The free electrons' damping isn't calculated, but taken as 0.1 eV. The transitions between bands are smeared by 0.1 eV, and their lifetimes, which would smooth peaks and dips, are left out.", "A reflectance is a flat surface's at normal incidence, and the colour is that of its mirror reflection in daylight. They and ε are means over polarisations. The film is free-standing and has that mean ε, and the sunlight is AM1.5G. The sphere is far smaller than the wavelength, and a value for a range is a mean over photon energy.", "r²SCAN puts the filled d bands of Au too high, so any transitions from them begin too low, in a true metal by some tenths of an eV.", "The lowest plasmon is taken as the first energy at which ε₁ rises through zero with an ε₂ under 2, or under 5 if that zero is sharp."], "values": {"unscreened_plasma_energy_of_free_electrons_eV": 4.49, "least_unscreened_plasma_energy_over_polarisations_eV": 4.02, "polarisation_of_plasmon_and_onset": "along c", "lowest_plasmon_eV": null, "interband_onset_eV": null, "reflectance_percent": {"450 nm": 52, "550 nm": 62, "633 nm": 70, "650 nm": 71}, "permittivity_at_633_nm": {"ε1": -10, "ε2": 11}, "interband_ε2": {"0.5 eV": 119, "0.75 eV": 60, "1 eV": 38, "1.25 eV": 24, "1.5 eV": 17, "2 eV": 10, "3 eV": 8.5, "5 eV": 4.7}, "plasmonic_quality_−ε1/ε2_at_633_nm": 0.98, "colour_CIELAB": {"L*": 83, "a*": 4, "b*": 10, "C*": 11}, "sunlight_absorbed_by_an_opaque_piece_percent": 29, "daylight_through_a_10_nm_film_percent": 37, "width_of_hyperbolic_range_eV": 0.0, "absorption_of_a_small_sphere_in_water_um2_per_um3": {"400 to 700 nm": 25, "700 to 1350 nm": 3.6}, "mean_interband_ε2_from_800_to_2500_nm": 44}, "structure": {"cell": {"a": 9.706, "c": 14.268}, "sites": [["Sr", "6c", 0, 0, 0.3487], ["Au", "9d", 0.5, 0, 0.5], ["Au", "18f", 0.3145, 0, 0], ["Au", "18h", 0.1637, 0.8363, 0.4881], ["In", "6c", 0, 0, 0.1006]], "relaxed_in": "r²SCAN", "starting_structure": "a calculated one from the Alexandria database"}, "ground_state": {"method": "r²SCAN", "program": "dft", "energy_above_hull_meV_per_atom": 31, "magnetic_order": "none"}, "notes_on_the_results": {"notes": ["The free electrons' plasma energy is 4.49 eV (4.0 across c and 5.3 along c). The plasmon is given for light polarised along c, where the crystal conducts best. That polarisation's ε₁ first rises through zero at 5.99 eV, but with an ε₂ of 3.3 that is too damped to count as a plasmon. With such a loss a zero counts only if its width is under a fifth of its energy, and this one's width is more than that energy. That polarisation has no plasmon up to 22 eV.", "For light polarised along c, the ε₂ of the transitions between bands is already over 1 at 0.3 eV, the lowest energy that is looked at, so no onset is given.", "At 633 nm, by axis, ε is −8.3 + 13i across c and −15 + 5.3i along c. Depending on the polarisation, it reflects 63% across c and 85% along c, a contrast of 22 points.", "The absorption of a small sphere of it in water has no strong, clear peak between 0.5 and 5 eV, but rises to 91 μm² per μm³ by 5 eV. The sphere's plasmon needs ε₁ near −3.5 and a small ε₂.", "From 6.00 eV to 6.34 eV, ε₁ is negative for one polarisation and positive for another. But to count as hyperbolic it has to be larger in size than ε₂ in both, and no such range is 0.05 eV wide. Within that stretch it comes nearest at 6.20 eV, where ε is −0.14 + 3.4i across c and 0.13 + 3.3i along c."]}, "run_times": {"this_property": ["r²SCAN single point with independent-particle optics (19 atoms, 175 k-points, 288 bands, k·p interpolation between the k-points): 89 s on 16 vCPUs (Intel Xeon)."]}}